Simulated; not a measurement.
{"series": "Core levels after adsorption of compounds of Hf on amorphous SiO₂ with 2.1 OSiMe₃ and 2.1 OH per nm²", "what_changes": "the ligands", "about": "These values are gathered from the members' own records, and the series may have further members that aren't given here. A pair of members is compared in the methods that have both. The methods disagree on it if two put it in opposite orders, each by more than any stated margin, and it's otherwise too close to tell if one is within that margin. Signs are counted likewise. A percentage is null where the mean size is within the margin. Agreement between methods doesn't show that they're right.", "quantities": [{"quantity": "Hf 4f7/2 binding energy from the clean face's vacuum level, in eV", "methods_and_checks": ["Plane-wave PAW DFT in VASP 6.6.1, as the difference of total energies with and without a core hole, corrected on a surface for the hole's periodic images. Each functional takes the same structure, which r²SCAN+rVV10 in our DFT code relaxed, mostly from a learned potential's proposal. Each element's binding energies are tied to one measured line, so the functionals' agreement on their size shows little, and it's their changes between members that test them. The runs have a frozen core, and on our test molecules r²SCAN's 2p shifts of Al, Si, P and S were on average 6 to 7% larger than all-electron PySCF's, by up to 0.6 eV, and some metals' were off by as large a share or more. A small shift whose initial- and final-state parts nearly cancel can be off by a larger one. A member with unlike atoms of an element gives the sort that its note names. Unless the quantity names an element, that atom can be of another element from one member to the next, as the one that binds comes first. Outside metals each face has its own zero, its vacuum level, so a change of binding energy between faces includes that of their potentials, and spectra wouldn't show it as it stands. Members can differ in their site and coverage, and their own records have the known errors."], "members": [{"member": "HfF4", "note": "4f7/2 of Hf in HfF4, bonded to 4 F, and to 2 O of the surface; its sort is unchecked against measurements", "r²SCAN": 22.53, "HSE06": 22.58, "PBEsol": 22.1}, {"member": "HfCl4", "note": "4f7/2 of Hf in HfCl4, bonded to 4 Cl, and to 2 O of the surface; its sort is unchecked against measurements", "r²SCAN": 22.16, "HSE06": 22.17, "PBEsol": 21.7}, {"member": "HfBr4", "note": "4f7/2 of Hf in HfBr4, bonded to 4 Br, and to 2 O of the surface; its sort is unchecked against measurements", "r²SCAN": 21.99, "HSE06": 22.0, "PBEsol": 21.53}, {"member": "HfI4", "note": "4f7/2 of Hf in HfI4, bonded to 4 I, and to 2 O of the surface; its sort is unchecked against measurements", "r²SCAN": 21.7, "HSE06": 21.76, "PBEsol": 21.29}], "agreement": {"margin": 0.1, "all methods": {"on_each_member's_sign": {"agree": 4, "disagree": 0}, "on_each_pair's_order": {"agree": 6, "disagree": 0}}, "HSE06 against r²SCAN": {"on_each_member's_sign": {"agree": 4, "disagree": 0}, "on_each_pair's_order": {"agree": 6, "disagree": 0}, "mean_difference": 0.0325, "mean_absolute_difference_as_percent_of_the_mean_size": 0.1, "mean_absolute_difference_in_changes_between_members_as_percent_of_their_mean_size": 7.1}, "PBEsol against r²SCAN": {"on_each_member's_sign": {"agree": 4, "disagree": 0}, "on_each_pair's_order": {"agree": 6, "disagree": 0}, "mean_difference": -0.44, "mean_absolute_difference_as_percent_of_the_mean_size": 2.0, "mean_absolute_difference_in_changes_between_members_as_percent_of_their_mean_size": 6.8}}}, {"quantity": "shift of the named atom's line from the free molecule's, in eV", "methods_and_checks": ["Plane-wave PAW DFT in VASP 6.6.1, as the difference of total energies with and without a core hole, corrected on a surface for the hole's periodic images. Each functional takes the same structure, which r²SCAN+rVV10 in our DFT code relaxed, mostly from a learned potential's proposal. Each element's binding energies are tied to one measured line, so the functionals' agreement on their size shows little, and it's their changes between members that test them. The runs have a frozen core, and on our test molecules r²SCAN's 2p shifts of Al, Si, P and S were on average 6 to 7% larger than all-electron PySCF's, by up to 0.6 eV, and some metals' were off by as large a share or more. A small shift whose initial- and final-state parts nearly cancel can be off by a larger one. A member with unlike atoms of an element gives the sort that its note names. Unless the quantity names an element, that atom can be of another element from one member to the next, as the one that binds comes first. Outside metals each face has its own zero, its vacuum level, so a change of binding energy between faces includes that of their potentials, and spectra wouldn't show it as it stands. Members can differ in their site and coverage, and their own records have the known errors."], "members": [{"member": "HfF4", "note": "4f7/2 of Hf in HfF4, bonded to 4 F, and to 2 O of the surface; counted from free HfF4's Hf bonded to 4 F; its sort is unchecked against measurements", "r²SCAN": -2.68, "HSE06": -2.7, "PBEsol": -2.76}, {"member": "HfCl4", "note": "4f7/2 of Hf in HfCl4, bonded to 4 Cl, and to 2 O of the surface; counted from free HfCl4's Hf bonded to 4 Cl; its sort is unchecked against measurements", "r²SCAN": -2.1, "HSE06": -2.1, "PBEsol": -2.19}, {"member": "HfBr4", "note": "4f7/2 of Hf in HfBr4, bonded to 4 Br, and to 2 O of the surface; counted from free HfBr4's Hf bonded to 4 Br; its sort is unchecked against measurements", "r²SCAN": -1.89, "HSE06": -1.88, "PBEsol": -1.97}, {"member": "HfI4", "note": "4f7/2 of Hf in HfI4, bonded to 4 I, and to 2 O of the surface; counted from free HfI4's Hf bonded to 4 I; its sort is unchecked against measurements", "r²SCAN": -1.59, "HSE06": -1.58, "PBEsol": -1.66}], "agreement": {"margin": 0.1, "all methods": {"on_each_member's_sign": {"agree": 4, "disagree": 0}, "on_each_pair's_order": {"agree": 6, "disagree": 0}}, "HSE06 against r²SCAN": {"on_each_member's_sign": {"agree": 4, "disagree": 0}, "on_each_pair's_order": {"agree": 6, "disagree": 0}, "mean_difference": 0.0, "mean_absolute_difference_as_percent_of_the_mean_size": 0.5, "mean_absolute_difference_in_changes_between_members_as_percent_of_their_mean_size": 2.9}, "PBEsol against r²SCAN": {"on_each_member's_sign": {"agree": 4, "disagree": 0}, "on_each_pair's_order": {"agree": 6, "disagree": 0}, "mean_difference": -0.08, "mean_absolute_difference_as_percent_of_the_mean_size": 3.9, "mean_absolute_difference_in_changes_between_members_as_percent_of_their_mean_size": 1.7}}}, {"quantity": "shift from the substrate's own line, of a surface atom that the species has changed, in eV", "methods_and_checks": ["Plane-wave PAW DFT in VASP 6.6.1, as the difference of total energies with and without a core hole, corrected on a surface for the hole's periodic images. Each functional takes the same structure, which r²SCAN+rVV10 in our DFT code relaxed, mostly from a learned potential's proposal. Each element's binding energies are tied to one measured line, so the functionals' agreement on their size shows little, and it's their changes between members that test them. The runs have a frozen core, and on our test molecules r²SCAN's 2p shifts of Al, Si, P and S were on average 6 to 7% larger than all-electron PySCF's, by up to 0.6 eV, and some metals' were off by as large a share or more. A small shift whose initial- and final-state parts nearly cancel can be off by a larger one. A member with unlike atoms of an element gives the sort that its note names. Unless the quantity names an element, that atom can be of another element from one member to the next, as the one that binds comes first. Outside metals each face has its own zero, its vacuum level, so a change of binding energy between faces includes that of their potentials, and spectra wouldn't show it as it stands. Members can differ in their site and coverage, and their own records have the known errors."], "members": [{"member": "HfF4", "note": "1s of surface O bonded to H and Si, and to Hf of the species; its sort is unchecked against measurements", "r²SCAN": 1.04, "HSE06": 1.08, "PBEsol": 0.97}, {"member": "HfCl4", "note": "1s of surface O bonded to H and Si, and to Hf of the species; its sort is unchecked against measurements", "r²SCAN": 0.63, "HSE06": 0.66, "PBEsol": 0.57}, {"member": "HfBr4", "note": "1s of surface O bonded to H and Si, and to Hf of the species; its sort is unchecked against measurements", "r²SCAN": 0.55, "HSE06": 0.58, "PBEsol": 0.48}, {"member": "HfI4", "note": "1s of surface O bonded to H and Si, and to Hf of the species; its sort is unchecked against measurements", "r²SCAN": 0.47, "HSE06": 0.5, "PBEsol": 0.4}], "agreement": {"margin": 0.1, "all methods": {"on_each_member's_sign": {"agree": 4, "disagree": 0}, "on_each_pair's_order": {"agree": 4, "disagree": 0, "too_close_to_tell": 2}}, "HSE06 against r²SCAN": {"on_each_member's_sign": {"agree": 4, "disagree": 0}, "on_each_pair's_order": {"agree": 4, "disagree": 0, "too_close_to_tell": 2}, "mean_difference": 0.0325, "mean_absolute_difference_as_percent_of_the_mean_size": 4.8, "mean_absolute_difference_in_changes_between_members_as_percent_of_their_mean_size": 1.7}, "PBEsol against r²SCAN": {"on_each_member's_sign": {"agree": 4, "disagree": 0}, "on_each_pair's_order": {"agree": 4, "disagree": 0, "too_close_to_tell": 2}, "mean_difference": -0.0675, "mean_absolute_difference_as_percent_of_the_mean_size": 10.0, "mean_absolute_difference_in_changes_between_members_as_percent_of_their_mean_size": 1.7}}}]}